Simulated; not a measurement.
{"property": "capture of carriers at a defect's level", "host": "β-Ga₂O₃", "formula": "Ga2O3", "space_group": "C2/m", "defect": "Al on a site of Ga next to an interstitial O", "symbol": "Al_Ga–O_i", "level": "(+1/0)", "lies_on": "site 2 of Ga's 2 kinds (6 O at a mean 2.00 Å in the crystal)", "series": ["Capture at the levels of Al_Ga–O_i in β-Ga₂O₃", "Capture at the (+1/0) level of Al_Ga in β-Ga₂O₃, alone and with a neighbouring defect", "Capture at the (+1/0) level of O_i in β-Ga₂O₃, alone and with a neighbouring defect"], "method": "Every value is calculated by DFT, and not measured, in our plane-wave PAW DFT code. Each is under its method's name: the screened hybrid HSE06; DD-r²SCAN, which is r²SCAN with a share of 1/ε∞ = 0.265 of unscreened exact exchange; the middle-range hybrid HISS; or plain r²SCAN, whose gap is too narrow. The cell has 170 sites, on r²SCAN's lattice, with one mean-value k-point and smooth cutoffs centred on 510 eV (HSE06 and HISS) and 540 eV (DD-r²SCAN and r²SCAN). Each charge's start came from a search of many sites, shapes and spins in r²SCAN and HSE06, on an earlier build. HSE06 relaxed those starts. To find two states that a downhill path joins, one charge's structure is then given the other charge and relaxed. Each method relaxed both states at those spins, and followed each along the line through the minima, with closed shells kept unpolarised. Lower electronic states were searched for at both minima's structures, and not at the other points. The points take a looser SCF tolerance than the default, which moved a test's energy by under 0.2 meV. Where the carrier leaves its orbital on the defect, the difference of the two curves is extended as a straight line. Levels have Kumagai and Oba's correction (Phys. Rev. B 89, 195205), and count from that method's own band edges. The ions beyond the cell are added, as a second vibration that a point charge displaces, to the relaxation energies, Huang–Rhys factors, light, barriers and cross-sections. Cross-sections follow Alkauskas, Yan and Van de Walle (Phys. Rev. B 90, 075202), on each method's anharmonic curves. All take HSE06's electron–phonon coupling with the bands within 26 meV of the edge, uncorrected for the cell's charge, and a point charge's Sommerfeld factor at HSE06's harmonic mean mass. That analysis is by our own code. There is no spin–orbit coupling, dispersion term, vibrational entropy or narrowing of the gap by vibrations.", "lab_check": {"result": "This kind missed most of the marks that were set before it was compared with measurements. Only its levels passed. The figures are HSE06's, mostly for Si, Ge and GaN, and no gate oxide or silicon nitride was checked.", "levels": "Passed in HSE06 and DD-r²SCAN, and missed in the other two. 55 of 57 were found, and missed by 0.13 eV on average (10% of the gap), and by up to 0.67. DD-r²SCAN's missed by 0.13, HISS's by 0.18 and r²SCAN's by 0.28. Differences within a host missed by 0.14 eV, which is 90% of their mean size, though those over 0.2 eV had the right sign in 93% of pairs. The only three in oxides (Ga₂O₃ and ZnO) were all about 0.4 eV too shallow (34 to 71% of their depth). HSE06's gaps of GaN and AlN are 8% too narrow, and the other hybrids' 5 to 16% too wide. Oxides' gaps may be further off.", "relaxation_energies": "Missed. 20 were too large by 0.17 eV on average (53% of the measured mean), as an offset and not a factor, and the other hybrids' were larger still. In GaN about 0.07 eV of that comes from how the measured ones are defined. Changes within a host were good to 28%, and those over 0.1 eV had the right sign in 96% of pairs. Ten phonon energies were 37% too low, largely as they leave out the ions beyond the cell.", "light": "Missed. All 16 energies were too low, by 0.45 eV on average (17%; DD-r²SCAN's missed by 12% and HISS's by 11%) and by up to 1.3 in ZnO, though changes over 0.2 eV within a host all had the right sign. Ten widths in GaN were within 11% on average, but their order was unreliable.", "cross_sections": "Missed badly. 30 of 44 got a value. The 16 that release under three times their relaxation energy were off by a median factor of 10, and by up to 10⁵. The other 14 were off by a median factor of about 6,000, and by up to 10¹⁰ or more, nearly all too low, as were all 7 at attractive centres.", "barriers": "Missed. The cross-sections' own had a value for only 11, which missed by 0.02 eV on average, or as much as their size. Of the 16 classical barriers on the curves, 8 were under 0.1 eV, and the rest were 0.12 to 2.3 eV. So a high barrier or a small cross-section here doesn't show that the real capture is slow."}, "known_error": "A random sample, of 69 levels of 25 defects, was repeated in HSE06 in a cell about twice as large, at one k-point. In gaps over 2 eV the levels moved by 0.3% of the gap on average, the relaxation energies by 1.5% of their mean and the barriers by 5% of theirs. In narrower gaps those were 1.3%, 7% and 27%, the last mostly in a few cases. Cross-sections typically moved under twofold, but at worst by over 10⁵ (in Ge). By the later, fuller set of those repeats, about one in nine distances between the minima, and one in seven Huang–Rhys factors, moved by 10% or more. Searching 26 crossings in all coordinates changed their barriers by about 20% of their mean, and lowered 5 by over 0.1 eV. In a small cell, VASP's HSE06 repeated 172 sums of the two relaxation energies to 0.3% of their mean in the wider gaps, and to 0.5% in the narrower. In one more it ended in another electronic state, and was 55% higher. A barrier that rests on an extended curve is rough. Searching 61 defects again, with three times the random moves, found a lower state at 7 of their 183 stable charges (4%).", "definitions": "Q is the mass-weighted distance along the straight line from the higher charge's minimum (x = 0) to the lower's (x = 1). A charge's relaxation energy is its energy at the other's structure above its own minimum. Its phonon energy is from the cell's curvature along Q about that minimum, and its Huang–Rhys factor counts the phonons in its relaxation. A barrier on the curves is the least classical energy at which the two states meet, with the carrier at its band's edge. Tunnelling or a crossing off the line can make a real activation energy far lower, and a repulsive centre's field adds to it. Marcus's is (released − λ)²/4λ, for the mean relaxation energy λ, where the two are within twofold. A capture is inverted if it releases more than the final charge's relaxation energy. Light's energies are vertical ones, between the level and that band's edge. They're given where they lie in the gap and both charges keep the carrier on the defect, and don't show that it glows. A width is at half height, for a Gaussian. It takes one vibration along the line for all those in the cell, and so is narrower than they would give wherever soft and stiff ones both take part. A cross-section is for direct capture by many phonons alone, into one final structure, and is the coefficient over √(3kT/m), with the density-of-states mass. It leaves out capture through excited or hydrogen-like states, other vibrations, Auger capture and light, so a real one can be far larger. The carrier is taken to be in its band, though many oxides trap holes by themselves. A host's atom between the sites, with an empty site beside it, has sometimes just swung aside by about 1 Å, with its bonds whole. A small v is a vacancy.", "notes_with_values_in_HSE06_unless_they_name_another_method": ["In this host HSE06 traps a hole with no defect, about 0.24 eV from its band's edge. So a defect binds one only by as much as its level is deeper than that.", "Some of these results are doubtful; see the notes after them."], "band_gap_eV": {"HSE06": 4.21, "DD-r²SCAN": 5.54, "HISS": 5.39, "r²SCAN": 3.02}, "level_above_valence_band_eV": {"HSE06": 1.52, "DD-r²SCAN": 2.17, "HISS": 2.04, "r²SCAN": 0.7}, "distance_between_the_minima_u½Å": {"HSE06": 3.29, "DD-r²SCAN": 3.22, "HISS": 3.27, "r²SCAN": 3.12}, "longest_move_of_an_atom_Å": {"HSE06": 0.37, "DD-r²SCAN": 0.36, "HISS": 0.37, "r²SCAN": 0.36}, "part_of_each_relaxation_energy_from_ions_beyond_the_cell_eV": 0.3, "states": [{"charge": 1, "net_spin_μB": 1, "structure_in_HSE06": "One Al lies on a 6-fold site of Ga, with 6 O at 1.84 to 1.98 Å. One O lies 0.81 Å from a 3-fold site of O, with 1 O at 1.29 Å and 1 Al at 1.91 Å. Those two atoms are 1.91 Å apart.", "relaxation_is_a_rough_one_from_an_extended_curve_in": "r²SCAN", "relaxation_energy_eV": {"HSE06": 1.5, "DD-r²SCAN": 1.63, "HISS": 1.71, "r²SCAN": 1.24}, "phonon_energy_meV": {"HSE06": 29, "DD-r²SCAN": 30, "HISS": 30, "r²SCAN": 27}, "Huang_Rhys_factor": {"HSE06": 46.0, "DD-r²SCAN": 48.0, "HISS": 50.0, "r²SCAN": 38.0}}, {"charge": 0, "net_spin_μB": 0, "structure_in_HSE06": "One Al lies on a 6-fold site of Ga, with 6 O at 1.83 to 2.02 Å. One O lies 0.86 Å from a 3-fold site of O, with 1 O at 1.41 Å and 1 Al at 1.83 Å. Those two atoms are 1.83 Å apart.", "relaxation_energy_eV": {"HSE06": 1.76, "DD-r²SCAN": 1.84, "HISS": 1.89, "r²SCAN": 1.53}, "phonon_energy_meV": {"HSE06": 39, "DD-r²SCAN": 40, "HISS": 41, "r²SCAN": 38}, "Huang_Rhys_factor": {"HSE06": 41.0, "DD-r²SCAN": 42.0, "HISS": 43.0, "r²SCAN": 36.0}}], "electron_capture": {"reaction": "Al_Ga–O_i(+1) + e⁻ → Al_Ga–O_i(0)", "centre": "attractive", "energy_released_eV": {"HSE06": 2.69, "DD-r²SCAN": 3.37, "HISS": 3.35, "r²SCAN": 2.32}, "barrier_on_the_curves_eV": {"HSE06": 0.16, "DD-r²SCAN": 0.46, "HISS": 0.41, "r²SCAN": 0.15}, "Marcus's_barrier_eV": {"HSE06": 0.17, "DD-r²SCAN": 0.39, "HISS": 0.33, "r²SCAN": 0.16}, "emitted_light_eV": {"HSE06": 0.93, "DD-r²SCAN": 1.53, "HISS": 1.46, "r²SCAN": 0.8}, "its_width_at_0_K_eV": {"HSE06": 0.58, "DD-r²SCAN": 0.6, "HISS": 0.61, "r²SCAN": 0.54}, "absorbed_light_that_frees_the_carrier_eV": {"HSE06": 4.2, "DD-r²SCAN": 5.0, "HISS": 5.05}, "doubts_on_the_cross_section": "With the coupling at Al_Ga–O_i(+1) instead, HSE06 gives 6.1e-18 cm². An attractive centre often captures much faster through its hydrogen-like states.", "direct_multiphonon_cross_section_at_300_K_cm²": {"HSE06": 1.8e-15, "DD-r²SCAN": 2.5e-18, "HISS": 7.1e-18, "r²SCAN": 2.9e-15}, "its_range_among_the_hybrids_in_decades": 2.9, "in_HSE06": {"coupling_eV_per_u½Å": 0.035, "coupling_taken_at": "Al_Ga–O_i(0)", "Sommerfeld_factor_at_300_K": 7.7, "coefficient_at_300_K_cm³_per_s": 4e-08, "cross_section_cm²": {"150 K": 1e-15, "450 K": 3e-15}, "its_activation_energy_near_300_K_eV": 0.03}}, "hole_capture": {"reaction": "Al_Ga–O_i(0) + h⁺ → Al_Ga–O_i(+1)", "centre": "neutral", "energy_released_eV": {"HSE06": 1.52, "DD-r²SCAN": 2.17, "HISS": 2.04, "r²SCAN": 0.7}, "barrier_rests_on_an_extended_curve_in": "DD-r²SCAN, HISS and r²SCAN", "barrier_on_the_curves_eV": {"HSE06": 0.0, "DD-r²SCAN": 0.06, "HISS": 0.02, "r²SCAN": 0.07}, "Marcus's_barrier_eV": {"HSE06": 0.0, "DD-r²SCAN": 0.03, "HISS": 0.01, "r²SCAN": 0.09}, "emitted_light_eV": {"DD-r²SCAN": 0.54, "HISS": 0.34}, "absorbed_light_that_frees_the_carrier_eV": {"HSE06": 3.28, "DD-r²SCAN": 4.01, "HISS": 3.93, "r²SCAN": 2.22}, "direct_multiphonon_cross_section_at_300_K_cm²": {"HSE06": 3.3e-15, "DD-r²SCAN": 6.4e-16, "HISS": 1.7e-15, "r²SCAN": 2.3e-16}, "its_range_among_the_hybrids_in_decades": 0.7, "in_HSE06": {"coupling_eV_per_u½Å": 0.0084, "coupling_taken_at": "Al_Ga–O_i(+1)", "Sommerfeld_factor_at_300_K": 1.0, "coefficient_at_300_K_cm³_per_s": 2e-08, "cross_section_cm²": {"150 K": 5.2e-15, "450 K": 2.3e-15}, "its_activation_energy_near_300_K_eV": -0.02}}, "agreement_between_methods": {"the_level_lies": {"in the gap's lower half": "HSE06, DD-r²SCAN, HISS and r²SCAN"}, "the_lower_barrier_on_the_curves_is": {"the hole's": "HSE06, DD-r²SCAN, HISS and r²SCAN"}, "the_electron's_capture_is": {"inverted": "HSE06, DD-r²SCAN, HISS and r²SCAN"}, "the_hole's_capture_is": {"inverted": "HSE06, DD-r²SCAN and HISS", "not inverted": "r²SCAN"}, "range_of_λ_among_the_hybrids_as_percent_of_its_mean": 10}, "atoms_in_HSE06": {"orbital_that_takes_the_carrier": "By Löwdin's projections at x = 0.5 and one k-point, which can make like atoms differ, it has 47% on O1 (mostly p) and 36% on O2 (mostly p), and 1% on the half of the atoms that is furthest from the defect.", "bonds_and_near_distances_that_change_most_Å_from_+1_to_0": ["Ga1–O2 2.060 → 1.854", "O2–Ga2 2.061 → 1.917", "O2–O1 1.295 → 1.411", "O6–Ga3 2.057 → 1.965", "O1–Al1 1.909 → 1.828", "O3–Al1 1.838 → 1.893"], "columns": "atom | place at x = 0, in Å from the defect's middle | move to x = 1, in Å | moments at x = 0 and 1, in μB | Bader charges likewise", "nearest_atoms": ["O1 | -0.30 0.48 0.77 | -0.31 0.07 -0.19 | 0.49 0.00 | -0.43 -0.80", "Al1 | 0.30 -0.48 -0.77 | -0.06 0.03 0.07 | 0.01 0.00 | 2.59 2.59", "O2 | -0.08 1.74 0.95 | 0.16 0.01 -0.08 | 0.40 0.00 | -0.45 -0.77", "O3 | 0.45 -1.80 -2.04 | 0.00 0.00 0.03 | 0.00 0.00 | -1.46 -1.45", "O4 | 2.09 -0.29 -0.26 | -0.03 0.01 0.02 | 0.01 0.00 | -1.43 -1.43", "O5 | -0.01 -1.85 0.49 | -0.05 -0.03 0.01 | 0.01 0.00 | -1.42 -1.43", "O6 | -1.59 -0.34 -1.26 | -0.04 -0.07 -0.09 | 0.01 0.00 | -1.42 -1.41", "O7 | 0.44 1.17 -1.87 | -0.01 0.00 -0.03 | 0.00 0.00 | -1.43 -1.42", "Ga1 | 0.58 1.30 2.85 | -0.07 0.00 -0.23 | 0.01 0.00 | 1.99 2.00", "Ga2 | 0.32 2.90 -0.71 | 0.00 -0.01 0.06 | 0.00 0.00 | 2.05 2.06", "Ga3 | -1.48 -1.82 -2.68 | 0.00 -0.01 -0.02 | 0.00 0.00 | 2.05 2.05"]}, "curves_in_HSE06": {"columns": "x | Q in u½Å | the cell's energy in eV above its own minimum, of Al_Ga–O_i(+1) | of Al_Ga–O_i(0). Brackets mark a point that the curve leaves out, as one charge's electrons are changing their state there or before it, and a dash one that wasn't obtained.", "points": ["-1.48 | -4.87 | 2.623 | (5.797)", "-1.13 | -3.73 | 1.440 | 4.482", "-0.77 | -2.52 | 0.619 | 3.391", "-0.35 | -1.16 | 0.128 | 2.322", "0.00 | 0.00 | 0.000 | 1.465", "0.25 | 0.82 | 0.067 | 0.906", "0.50 | 1.64 | 0.285 | 0.437", "0.75 | 2.47 | 0.669 | 0.117", "1.00 | 3.29 | 1.206 | 0.000", "1.28 | 4.20 | (1.758) | 0.158", "1.54 | 5.05 | – | 0.607", "1.81 | 5.96 | – | 1.397", "2.11 | 6.93 | – | 2.583"]}, "repeats": {"HSE06_in_80_sites_at_one_k_point": {"level_above_valence_band_eV": 1.56, "distance_u½Å": 3.24, "relaxation_energies_eV": [1.51, 1.76], "barriers_eV": {"electron": 0.14, "hole": 0.0}, "sum_of_that_cell's_own_two_relaxation_energies_at_those_structures_eV": {"HSE06 in our DFT code": 2.519, "HSE06 in VASP 6.6.1, at 600 eV": 2.515, "the RPA on HSE06's orbitals, in our DFT code, for which one k-point is rough, above all in a narrow gap": 2.609}}, "HSE06_in_340_sites_at_one_k_point": {"level_above_valence_band_eV": 1.52, "distance_u½Å": 3.35, "relaxation_energies_eV": [1.5, 1.77], "barriers_eV": {"electron": 0.15, "hole": 0.0}, "cross_sections_at_300_K_cm²": {"electron": 1.9e-15, "hole": 2.1e-15}}, "electron's_barrier_in_HSE06_by_a_search_in_all_coordinates_eV": "0.10, by extrapolation", "hole's_barrier_in_HSE06_by_a_search_in_all_coordinates_eV": "0.00, by extrapolation"}, "host_crystal": {"primitive_cell_Å": ["0.0000 3.0398 0.0000", "-1.3888 0.0000 5.6410", "6.1283 -1.5199 0.0022"], "supercell_matrix": [[-2, -2, -1], [-4, 1, 0], [1, -1, -2]], "nearest_image_Å": 12.6, "means_over_directions_in_r²SCAN": {"optical_permittivity": 3.78, "static_permittivity": 11.0, "mean_longitudinal_optical_phonon_meV": 80}, "masses_of_one_band_and_valley_in_HSE06": {"electron": {"density_of_states": 0.27, "harmonic_mean": 0.27}, "hole": {"density_of_states": 3.7, "harmonic_mean": 3.6}}}, "notes_on_the_results": {"notes_with_values_in_HSE06_unless_they_name_another_method": ["This Al_Ga–O_i(0) lies 0.05 eV above the lowest that was found at that charge. The level between the two charges' lowest states is at 1.47 eV from the valence band's edge."]}, "run_times": ["HSE06 relaxation and search for lower electronic states in our DFT code, 3 runs (171 atoms): 24 to 30 s each on one H100.", "HSE06 in our DFT code: both charges' relaxations, the points of both curves, and the searches for lower electronic states, 3 runs (81 to 341 atoms): 85 to 638 s each on one H100.", "HSE06 relaxation of the perfect supercell, and band edges in the primitive cell, in our DFT code, 3 runs (80 to 340 atoms): 13 to 27 s each on one H200.", "HSE06 electron–phonon couplings with the band edges in our DFT code, 2 runs (171 to 341 atoms): 172 to 813 s each on one H100.", "DD-r²SCAN in our DFT code: both charges' relaxations, the points of both curves, and the searches for lower electronic states (171 atoms): 312 s on one H100.", "DD-r²SCAN relaxation of the perfect supercell, and band edges in the primitive cell, in our DFT code (170 atoms): 17 s on one H200.", "HISS in our DFT code: both charges' relaxations, the points of both curves, and the searches for lower electronic states (171 atoms): 265 s on one H100.", "HISS relaxation of the perfect supercell, and band edges in the primitive cell, in our DFT code (170 atoms): 51 s on one H200.", "r²SCAN in our DFT code: both charges' relaxations, the points of both curves, and the searches for lower electronic states (171 atoms): 862 s on 32 vCPUs (Intel Xeon 6975P-C).", "r²SCAN relaxation of the perfect supercell, and band edges in the primitive cell, in our DFT code (170 atoms): 20 s on 32 vCPUs (AMD EPYC).", "HSE06 search for the two states' crossing in all coordinates, in our DFT code, 2 runs (171 atoms): 173 to 337 s each on one H100.", "two points in the RPA on HSE06's orbitals in our DFT code, in the small cell, 2 runs (81 atoms): 118 to 204 s each on one H100."]}